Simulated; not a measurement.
{"formula": "Ba5Mo2N7", "space_group": "P-1", "property": "surface energy and band edges", "of": {"face": "(1 1 1)", "termination": "Ba, with Ba at 0.42 Å, N at 0.62 Å, N at 1.05 Å, N at 1.15 Å, 2 Ba at 1.25 Å, BaN at 1.43 Å, N at 1.60 Å, N at 1.81 Å and Mo at 2.09 Å beneath it as cut"}, "method": {"name": "r²SCAN on a slab, with HSE06 for the band edges that are marked so", "program": "dft", "known_error": "In our tests on ten faces, ionisation energies were on average 0.4 eV off in HSE06 and 0.8 in r²SCAN, and up to 1.1 and 1.7 too low (MgO), and seven faces' affinities 0.3 and 0.4 eV off on average, and up to 0.9 and 1.2; the surface energy is untested."}, "notes": ["The cut breaks 16.9 Ba–N (2.78 to 3.25 Å) bonds per nm², for the two new faces together.", "The slab is bare and stoichiometric. A learned potential (PET-OMat) chose its cut and starting positions, from which r²SCAN relaxed it, with its middle held. A reconstruction may have been missed."], "caution": "Some of these results are doubtful; see the notes after them.", "structure": {"cell": {"a": 6.769, "b": 9.646, "c": 9.748, "alpha": 65.06, "beta": 82.56, "gamma": 90.28}, "sites": [["Ba", "2i", 0.0997, 0.2116, 0.4171], ["Ba", "2i", 0.2039, 0.4124, 0.6526], ["Ba", "2i", 0.2303, 0.0094, 0.0683], ["Ba", "2i", 0.361, 0.5855, 0.1693], ["Ba", "2i", 0.3867, 0.8399, 0.7361], ["Mo", "2i", 0.0767, 0.3633, 0.0232], ["Mo", "2i", 0.3815, 0.7848, 0.4073], ["N", "2i", 0.0524, 0.557, 0.832], ["N", "2i", 0.0785, 0.7936, 0.9755], ["N", "2i", 0.1649, 0.67, 0.3975], ["N", "2i", 0.272, 0.9429, 0.4496], ["N", "2i", 0.3289, 0.3075, 0.066], ["N", "2i", 0.4515, 0.1403, 0.7818], ["N", "2i", 0.4793, 0.3368, 0.4349]], "relaxed_in": "r²SCAN", "starting_structure": "a guess, made by putting other elements into another crystal's structure, and relaxing or resizing it with learned potentials", "slab": {"atoms": 84, "thickness_A": 16.1, "surface_cell": {"a": 10.43, "b": 11.12, "gamma": 113.6}}}, "values": {"surface_energy_J_per_m2": 0.57, "ionisation_energy_eV": 1.26, "electron_affinity_eV": 0.19, "ionisation_energy_hse06_eV": 1.59, "electron_affinity_hse06_eV": -0.09, "tensile_surface_stress_averaged_over_directions_N_per_m": 0.6, "outer_atoms_move_out_from_slab_middle_A": {"Ba": -0.33}}, "ground_state": {"method": "r²SCAN", "program": "dft", "energy_above_hull_meV_per_atom": 0, "magnetic_order": "none"}, "notes_on_the_results": {"notes": ["The ionisation energy lies outside the usual range, so it may be wrong.", "The slab's lowest empty level lies 0.5 eV below the crystal's conduction band. It isn't counted as a state of the face, since it is bound by under 0.7 eV, if at all, and so probably spreads into the vacuum.", "The remaining notes are on the crystal's structure and ground state.", "At its size, the gap in r²SCAN is typically 20 to 40% too narrow, by our tests, and can be under half the real one."]}, "run_times": {"this_property": ["The learned potential PET-OMat, first guess at the structure, which DFT may not use (28 atoms): 15 s on 4 vCPUs (Intel Xeon).", "The learned potential PET-OMat, screening and relaxations of candidate slabs, 4 runs: from 2.4 min (at most 128 atoms, 1 face) to 11 min (at most 128 atoms, 14 faces) on 16 vCPUs (AMD EPYC), summing to 23 min.", "r²SCAN relaxation in a fixed cell, 7 runs (cell with vacuum): from 24 s (56 atoms, 6 k-points, 7 steps) to 2.2 min (84 atoms, 12 k-points, 6 steps) on 16 vCPUs, summing to 10 min.", "r²SCAN single point, 15 runs: from 14 s (28 atoms, 3×3×3 k-mesh) to 13 min (84 atoms, 48 k-points, cell with vacuum) on 16 vCPUs, summing to 29 min.", "r²SCAN single point with band energies, 4 runs: from 15 s (28 atoms, 36 k-points, bands at 1 k-point) to 1.8 min (84 atoms, 9 k-points, bands at 14 k-points, cell with vacuum) on 16 vCPUs (Intel Xeon), summing to 3.8 min.", "HSE06 single point with band energies (28 atoms, 24 k-points, bands at 1 k-point): 38 s on 32 vCPUs (Intel Xeon).", "HSE06 single point, 3 runs (56 atoms, cell with vacuum): from 3.3 min (4 k-points) to 7.7 min (9 k-points) on 16 vCPUs (Intel Xeon), summing to 15 min.", "Together these used 22 vCPU-hours.", "These runs were for 4 cuts of its faces together."]}}